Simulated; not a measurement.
{"formula": "TiCrSi", "space_group": "Pnma", "property": "orbital make-up of the electronic states", "method": {"name": "r²SCAN, with Löwdin's projections of the states", "program": "our DFT code", "known_error": "In our tests on 61 crystals, our DFT code and VASP agreed within 0.05 eV on a centre and 1 point on a share nine times in ten, but another choice of orbitals often changes a share by 10 to 60% of itself, and typically moves a centre by 0.1 eV, or by 0.3 for an early metal's d and 0.7 for a metal's p."}, "notes": ["Our DFT code projects the states on free atoms' orbitals, made orthogonal by Löwdin's method, and our own script averages over energy, so counts and shares are approximate.", "A shell's centre is the mean energy of the middle 80% of its filled states, over all its element's atoms, and its marks are the means around their 10% and 90% points. Its count includes its share of the bonds, so a formally empty shell has one too.", "Energies are from the Fermi level, and states are counted down to −17 eV. A shell may have gaps between its marks, so its centre is a mean and needn't be a level. Weight in a distant band can pull a mark far out, and the centre too.", "Densities of states are of both spins, and are converged to about 5%, except beside narrow peaks and in dips. Those at the Fermi level are averaged over about 0.1 eV, so beside a steep edge they take in its tail.", "The rest of the states lies in shells that aren't named, such as most elements' outer s, or in no orbital, as between the atoms. Most metals' empty p shells aren't projected on, so their neighbours' counts and shares take in part of that weight.", "The remaining notes are on the crystal's structure and ground state.", "r²SCAN puts the magnetic metals Cr, Fe and Co too low in energy beside many of their compounds, so one that has been made can seem unstable, most of all where that element is among its competing phases.", "r²SCAN can give a metal moments that are too large, or that the real one lacks, and can choose the wrong order."], "values": {"filled_shells": {"Ti 3d": {"electrons_per_atom": 3.0, "centre_eV": -1.81, "lower_mark_eV": -4.9, "upper_mark_eV": -0.4}, "Cr 3d": {"electrons_per_atom": 5.2, "centre_eV": -2.14, "lower_mark_eV": -4.4, "upper_mark_eV": -0.7}, "Si 3p": {"electrons_per_atom": 3.1, "centre_eV": -3.38, "lower_mark_eV": -5.3, "upper_mark_eV": -1.4}}, "states_at_the_fermi_level_per_eV_per_atom": 0.52, "mean_states_per_eV_per_atom_in_ranges_from_the_fermi_level": {"−1.5 to 0 eV": 0.81, "−0.3 to 0 eV": 0.57, "0 to 0.3 eV": 0.38, "0 to 1.5 eV": 0.79}, "shares_at_the_fermi_level_percent": {"Cr 3d": 44, "Ti 3d": 42, "Si 3p": 8, "the rest": 6}, "states_at_the_fermi_level_per_eV_per_atom_of_its_element": {"Ti 3d": 0.67, "Cr 3d": 0.68, "Si 3p": 0.13}}, "structure": {"cell": {"a": 6.469, "b": 3.402, "c": 7.705}, "sites": [["Ti", "4c", 0.0397, 0.25, 0.1681], ["Cr", "4c", 0.1295, 0.25, 0.5604], ["Si", "4c", 0.2546, 0.25, 0.8609]], "relaxed_in": "r²SCAN", "starting_structure": "a calculated one from the Open Quantum Materials Database"}, "ground_state": {"method": "r²SCAN", "program": "our DFT code", "energy_above_hull_meV_per_atom": 10, "magnetic_order": "antiferromagnetic"}, "notes_on_the_results": {"notes": ["Within 1.5 eV of the Fermi level the density of states, per eV and atom and averaged over about 0.1 eV, is highest (1.48) at −1.40 eV. It stays above half of that from −2.23 to −0.78 eV, which reaches beyond those 1.5 eV. Within 1.5 eV of the Fermi level it is lowest (0.31) at +0.25 eV."]}, "run_times": {"this_property": ["Our DFT code, r²SCAN single point with density of states (12 atoms, 300 k-points, 1,710-point k-mesh for the density of states, spin-polarised): 2.6 min on 16 vCPUs (Intel Xeon)."]}}